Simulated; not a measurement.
{"formula": "Rh3PtGa2", "space_group": "P2/m", "property": "orbital make-up of the electronic states", "method": {"name": "r²SCAN, with Löwdin's projections of the states", "program": "our DFT code", "known_error": "In our tests on 61 crystals, our DFT code and VASP agreed within 0.05 eV on a centre and 1 point on a share nine times in ten, but another choice of orbitals often changes a share by 10 to 60% of itself, and typically moves a centre by 0.1 eV, or by 0.3 for an early metal's d and 0.7 for a metal's p."}, "notes": ["Our DFT code projects the states on free atoms' orbitals, made orthogonal by Löwdin's method, and our own script averages over energy, so counts and shares are approximate.", "A shell's centre is the mean energy of the middle 80% of its filled states, over all its element's atoms, and its marks are the means around their 10% and 90% points. Its count includes its share of the bonds, so a formally empty shell has one too.", "Energies are from the Fermi level, and states are counted down to −12 eV, or −17 for Ga 4s and Ga 4p. A shell may have gaps between its marks, so its centre is a mean and needn't be a level. Weight in a distant band can pull a mark far out, and the centre too.", "Densities of states are of both spins, and are converged to about 5%, except beside narrow peaks and in dips. Those at the Fermi level are averaged over about 0.1 eV, so beside a steep edge they take in its tail.", "The rest of the states lies in shells that aren't named, such as most elements' outer s, or in no orbital, as between the atoms. Most metals' empty p shells aren't projected on, so their neighbours' counts and shares take in part of that weight.", "These states are calculated without spin–orbit coupling, which would split Pt 5d."], "structure": {"cell": {"a": 4.539, "b": 2.849, "c": 6.55, "beta": 98.6}, "sites": [["Rh", "1a", 0, 0, 0], ["Rh", "2m", 0.2742, 0, 0.6463], ["Pt", "1e", 0.5, 0.5, 0], ["Ga", "2n", 0.2127, 0.5, 0.321]], "relaxed_in": "r²SCAN", "starting_structure": "a calculated one from the Alexandria database"}, "values": {"filled_shells": {"Rh 4d": {"electrons_per_atom": 8.3, "centre_eV": -2.54, "lower_mark_eV": -5.2, "upper_mark_eV": -0.7}, "Pt 5d": {"electrons_per_atom": 8.8, "centre_eV": -3.66, "lower_mark_eV": -5.7, "upper_mark_eV": -0.9}, "Ga 4s": {"electrons_per_atom": 1.0, "centre_eV": -7.51, "lower_mark_eV": -9.6, "upper_mark_eV": -2.9}, "Ga 4p": {"electrons_per_atom": 2.1, "centre_eV": -4.25, "lower_mark_eV": -7.8, "upper_mark_eV": -1.3}}, "states_at_the_fermi_level_per_eV_per_atom": 0.67, "mean_states_per_eV_per_atom_in_ranges_from_the_fermi_level": {"−1.5 to 0 eV": 1.14, "−0.3 to 0 eV": 0.67, "0 to 0.3 eV": 0.63, "0 to 1.5 eV": 0.41}, "shares_at_the_fermi_level_percent": {"Rh 4d": 62, "Pt 5d": 25, "Ga 4p": 6, "Ga 4s": 3, "the rest": 4}, "states_at_the_fermi_level_per_eV_per_atom_of_its_element": {"Rh 4d": 0.84, "Pt 5d": 1.01, "Ga 4s": 0.056, "Ga 4p": 0.12}}, "ground_state": {"method": "r²SCAN", "program": "our DFT code", "energy_above_hull_meV_per_atom": 15, "magnetic_order": "none"}, "notes_on_the_results": {"notes": ["Within 1.5 eV of the Fermi level the density of states, per eV and atom and averaged over about 0.1 eV, is highest (1.51) at −1.45 eV. Within 1.5 eV of the Fermi level it is lowest (0.29) at +1.15 eV.", "The remaining notes are on the crystal's structure and ground state.", "The crystal lies 15 meV per atom above another structure of this formula, one from Alexandria in space group Pmc2_1."]}, "run_times": {"this_property": ["Our DFT code, r²SCAN single point with density of states (6 atoms, 576 k-points, 3,450-point k-mesh for the density of states): 15 s on 16 vCPUs (AMD EPYC)."]}}